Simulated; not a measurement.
{"formula": "Sc4In3Al", "space_group": "P4/mmm", "property": "surface energy and work function", "of": {"face": "(1 0 0)", "terminations": ["half a plane of Sc, with In3Al at 1.58 Å beneath it as cut", "half a plane of Sc, with In3Al at 1.58 Å beneath it as cut"]}, "method": {"name": "r²SCAN on a slab", "program": "dft", "known_error": "In our r²SCAN tests on four faces of Fe and Ni, work functions were 0.25 to 1.0 eV too low, and Fe's mean surface energy matched measurement; other magnets' are untested."}, "notes": ["The slab was started in the crystal's magnetic order, and no other was tried at the face.", "The surface stress is rough: in our test on one face of a metal, it went from 0.8 to 1.9 N/m with the mesh and the thickness.", "The moments are sizes, for each element's outermost atoms, however deep those lie. Each is within a sphere whose radius is about 0.4 of its atom's shortest bond, so a change in that bond at the face changes the value by that alone.", "The cut leaves half of one plane on each side, and a face that ends in a whole plane can have very different values.", "The slab's two sides end in the same planes, but their atoms may lie differently, so its energy and stress are their means, and any pair of numbers has one for each.", "The slab is bare and stoichiometric. A learned potential (PET-OMat) chose its cut and starting positions, from which r²SCAN relaxed it, with its middle held. A reconstruction may have been missed, and no other thickness was tried.", "The remaining notes are on the crystal's structure and ground state.", "r²SCAN can give a metal moments that are too large, or that the real one lacks, and can choose the wrong order."], "caution": "The crystal's structure or ground state is in some doubt; see the notes after the results.", "values": {"mean_surface_energy_J_per_m2": 1.43, "work_function_eV": [3.49, 3.37], "mean_tensile_surface_stress_averaged_over_directions_N_per_m": 0.5, "outer_atoms_move_out_from_slab_middle_A": [{"Sc": -0.2}, {"Sc": -0.16}], "moment_within_spheres_of_topmost_atoms_μB": [{"Sc": 0.42}, {"Sc": 0.55}], "their_moment_within_spheres_in_the_crystal_μB": [{"Sc": 0.27}, {"Sc": 0.41}]}, "structure": {"cell": {"a": 3.157, "c": 17.278}, "sites": [["Sc", "2g", 0, 0, 0.128], ["Sc", "2g", 0, 0, 0.3845], ["In", "1c", 0.5, 0.5, 0], ["In", "2h", 0.5, 0.5, 0.2551], ["Al", "1d", 0.5, 0.5, 0.5]], "relaxed_in": "r²SCAN", "starting_structure": "a calculated one from the Alexandria database", "slab": {"atoms": 32, "thickness_A": 12.6, "surface_cell": {"a": 3.16, "b": 17.28, "gamma": 90.0}}}, "ground_state": {"method": "r²SCAN", "program": "dft", "energy_above_hull_meV_per_atom": 6, "magnetic_order": "antiferromagnetic", "kind_of_order_is_decided_in_this_method": false}, "notes_on_the_results": {"notes": ["The cut breaks 22.0 Sc–In (3.13 to 3.16 Å), 7.3 Sc–Al (2.99 Å), 7.3 Sc–Sc (3.16 Å), 5.5 In–In (3.16 Å) and 1.8 Al–Al (3.16 Å) bonds per nm², for the two new faces together.", "Another cut of this face gives 1.43 J/m², as the mean of its two sides.", "Another cut of this face gives 1.45 J/m².", "The remaining notes are on the crystal's structure and ground state.", "The magnetic order is undecided, since the lowest states are too close to rank with confidence."]}, "run_times": {"this_property": ["The learned potential PET-OMat, first guess at the structure, which DFT may not use (8 atoms): 11 s on 4 vCPUs (AMD EPYC).", "The learned potential PET-OMat, screening and relaxations of candidate slabs, 4 runs (at most 96 atoms): from 20 s (1 face) to 2.3 min (15 faces) on 16 vCPUs (AMD EPYC), summing to 3.6 min.", "r²SCAN relaxation in a fixed cell, 5 runs (spin-polarised, cell with vacuum): from 22 s (8 atoms, 144 k-points, 4 steps) to 7.6 min (32 atoms, 36 k-points, 5 steps) on 16 vCPUs, summing to 17 min.", "r²SCAN single point, 7 runs (spin-polarised): from 30 s (8 atoms, 1,296 k-points) to 9.5 min (32 atoms, 72 k-points, cell with vacuum) on 16 vCPUs, summing to 21 min.", "r²SCAN single point (8 atoms, 324 k-points, spin-polarised, cell with vacuum): 2.1 min on 4 vCPUs (Intel Xeon).", "Together these used 11 vCPU-hours.", "These runs were for 5 cuts of its faces together."]}}